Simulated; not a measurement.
{"formula": "CdAlCl4", "space_group": "P-1", "property": "phonon spectrum", "method": {"name": "harmonic phonons by finite displacements in r²SCAN+rVV10", "program": "The DFT code for the forces and phonopy 4.13 for the dynamical matrices, with our own scripts for the force constants, their interpolation and the sums", "known_error": "In our tests of r²SCAN on insulators without moments, the highest optical frequency at Γ, without any longitudinal shift, was typically 1.3% from the measured one (91 crystals) and the entropy at 298 K 1.2% (62), with nine in ten within about 6 and 4%, but one soft polar mode was 30% too low. Those tests had phonopy's usual interpolation, and not this one, which hasn't been tested against measurement. It's least sure for the softest sound waves, which it can make too stiff or too soft, and so for the displacements, above all in layers, chains or molecules."}, "notes": ["The force constants are from frozen waves at 8 distinct wavevectors, on a superlattice that is at least 12 Å across. One further wave was calculated apart, and the interpolation doesn't use it.", "The LO–TO splitting is from Born charges and ε∞ found by perturbation theory with r²SCAN.", "The optical frequencies at Γ are without the shift of the longitudinal modes.", "The sums over the modes are given whether or not the crystal survives to each temperature, and leave out anharmonicity and thermal expansion.", "An instability between the calculated wavevectors could be missed, as could a weak one to a uniform strain.", "The Debye temperature is that of a Debye spectrum with the same mean frequency, and can lie far from the usual one, which rests on the sound waves.", "Wavevectors q are in the reciprocal axes of the conventional cell.", "The remaining notes are on the crystal's structure and ground state.", "The gap of a halide in r²SCAN+rVV10 is typically 25 to 35% too narrow, by our tests."], "caution": "Some of these results are doubtful; see the notes after them.", "structure": {"cell": {"a": 6.383, "b": 6.413, "c": 9.267, "alpha": 76.61, "beta": 83.77, "gamma": 60.19}, "sites": [["Cd", "2i", 0.0101, 0.0444, 0.356], ["Al", "2i", 0.3345, 0.4158, 0.2578], ["Cl", "2i", 0.028, 0.7682, 0.1715], ["Cl", "2i", 0.3171, 0.1411, 0.1688], ["Cl", "2i", 0.3334, 0.3343, 0.4923], ["Cl", "2i", 0.3417, 0.5701, 0.8249]], "relaxed_in": "r²SCAN+rVV10", "starting_structure": "a calculated one from the Materials Project"}, "values": {"has_imaginary_modes": false, "highest_frequency_cm-1": 536, "optical_frequencies_at_gamma_cm-1": [24, 26, 55, 59, 61, 70, 74, 81, 89, 91, 98, 98, 102, 113, 151, 154, 156, 158, 175, 186, 187, 188, 190, 202, 242, 343, 344, 462, 462, 463, 463, 518, 533], "highest_longitudinal_frequency_at_gamma_cm-1": 536, "frequencies_at_zone_boundary_cm-1": {"q = (0, 0, 1/2)": [18, 19, 20, 20, 38, 56, 59, 64, 69, 69, 73, 90, 93, 96, 99, 101, 112, 152, 153, 156, 158, 172, 186, 188, 189, 190, 222, 240, 344, 344, 462, 462, 463, 463, 533, 536], "q = (1/2, 1/2, 1/2)": [26, 34, 34, 41, 49, 54, 58, 62, 76, 77, 82, 88, 94, 98, 106, 107, 109, 147, 152, 158, 158, 176, 184, 186, 190, 196, 206, 234, 342, 342, 467, 468, 477, 488, 521, 525], "q = (0, 1/2, 0)": [28, 34, 34, 39, 51, 57, 57, 58, 71, 81, 83, 88, 92, 98, 105, 107, 110, 148, 151, 157, 158, 177, 182, 188, 193, 195, 207, 234, 342, 342, 467, 471, 471, 496, 519, 524], "q = (0, 1/2, 1/2)": [29, 30, 36, 45, 45, 56, 60, 61, 74, 75, 77, 89, 95, 99, 105, 106, 111, 147, 155, 156, 158, 177, 183, 184, 192, 195, 204, 235, 342, 342, 467, 469, 482, 485, 522, 522], "q = (1/2, 0, 0)": [29, 30, 34, 38, 50, 55, 58, 63, 72, 78, 81, 90, 95, 97, 105, 105, 109, 147, 153, 158, 160, 176, 184, 186, 192, 193, 206, 235, 342, 343, 466, 470, 475, 497, 518, 523], "q = (1/2, 0, 1/2)": [29, 31, 38, 41, 45, 56, 57, 58, 75, 79, 81, 90, 92, 100, 104, 105, 110, 148, 154, 156, 157, 176, 185, 186, 187, 198, 204, 234, 342, 343, 465, 471, 482, 482, 523, 523], "q = (1/2, 1/2, 0)": [30, 31, 34, 40, 46, 55, 59, 64, 73, 79, 79, 92, 92, 98, 104, 105, 111, 147, 153, 158, 159, 176, 184, 188, 192, 195, 204, 234, 342, 342, 465, 470, 482, 490, 520, 521]}, "dispersion_cm-1": {"(ζ, 0, 0)": {"ζ = 0": [0, 0, 0, 24, 25, 55, 61, 67, 70, 74, 81, 90, 95, 98, 98, 102, 113, 152, 156, 156, 158, 175, 187, 187, 190, 198, 206, 242, 343, 344, 462, 463, 463, 499, 518, 533], "ζ = 1/4*": [16, 24, 29, 34, 39, 54, 57, 64, 75, 76, 80, 92, 94, 98, 102, 103, 110, 149, 154, 158, 158, 176, 185, 188, 190, 197, 205, 239, 342, 344, 464, 467, 469, 498, 518, 528], "ζ = 1/2": [29, 30, 34, 38, 50, 55, 58, 63, 72, 78, 81, 90, 95, 97, 105, 105, 109, 147, 153, 158, 160, 176, 184, 186, 192, 193, 206, 235, 342, 343, 466, 470, 475, 497, 518, 523]}, "(0, ζ, 0)": {"ζ = 0": [0, 0, 0, 24, 25, 57, 60, 65, 70, 74, 81, 90, 95, 98, 98, 102, 113, 151, 156, 157, 158, 175, 187, 188, 190, 202, 202, 242, 343, 344, 462, 463, 463, 496, 520, 533], "ζ = 1/4*": [18, 23, 30, 36, 38, 55, 58, 65, 69, 75, 83, 90, 94, 97, 103, 104, 110, 150, 154, 155, 158, 177, 184, 189, 190, 199, 204, 238, 343, 343, 465, 467, 468, 496, 520, 528], "ζ = 1/2": [28, 34, 34, 39, 51, 57, 57, 58, 71, 81, 83, 88, 92, 98, 105, 107, 110, 148, 151, 157, 158, 177, 182, 188, 193, 195, 207, 234, 342, 342, 467, 471, 471, 496, 519, 524]}, "(0, 0, ζ)": {"ζ = 0": [0, 0, 0, 24, 25, 56, 59, 63, 70, 74, 81, 89, 91, 98, 98, 102, 114, 151, 154, 156, 158, 175, 187, 187, 188, 190, 218, 242, 343, 344, 462, 462, 463, 463, 533, 536], "ζ = 1/4*": [11, 11, 23, 24, 26, 57, 59, 62, 70, 73, 77, 90, 92, 98, 99, 100, 113, 152, 153, 157, 158, 173, 186, 188, 188, 190, 220, 241, 343, 344, 462, 462, 463, 463, 533, 536], "ζ = 1/2": [18, 19, 20, 20, 38, 56, 59, 64, 69, 69, 73, 90, 93, 96, 99, 101, 112, 152, 153, 156, 158, 172, 186, 188, 189, 190, 222, 240, 344, 344, 462, 462, 463, 463, 533, 536]}}, "density_of_states": {"bin_width_cm-1": 40, "percent_of_modes": [11, 18, 19, 11, 14, 5, 0, 0, 6, 0, 0, 9, 3, 5]}, "mean_frequency_cm-1": 189, "mean_frequency_by_element_cm-1": {"Cd": 82, "Al": 363, "Cl": 172}, "debye_temperature_of_the_mean_frequency_K": 362, "widest_gap_cm-1": 118, "branch_groups": [{"branches": 17, "range_cm-1": [0, 114], "kinetic_energy_percent": {"Cl": 65, "Cd": 28}}, {"branches": 4, "range_cm-1": [144, 163], "kinetic_energy_percent": {"Cl": 86}}, {"branches": 6, "range_cm-1": [172, 222], "kinetic_energy_percent": {"Cl": 83}}, {"branches": 1, "range_cm-1": [233, 242], "kinetic_energy_percent": {"Cd": 54, "Cl": 45}}, {"branches": 2, "range_cm-1": [341, 344], "kinetic_energy_percent": {"Cl": 99}}, {"branches": 4, "range_cm-1": [462, 500], "kinetic_energy_percent": {"Al": 66, "Cl": 34}}, {"branches": 2, "range_cm-1": [517, 536], "kinetic_energy_percent": {"Al": 66, "Cl": 34}}], "zero_point_energy_meV_per_atom": 35.1, "vibrational_free_energy_meV_per_atom": {"50 K": 34, "100 K": 28, "200 K": 4, "298 K": -30, "600 K": -175, "1000 K": -425}, "vibrational_entropy_J_per_K_mol_atoms": {"50 K": 7.2, "100 K": 16.0, "200 K": 28.6, "298 K": 37.2, "600 K": 53.7, "1000 K": 66.2}, "isochoric_heat_capacity_J_per_K_mol_atoms": {"50 K": 9.7, "100 K": 15.6, "200 K": 20.6, "298 K": 22.6, "600 K": 24.3, "1000 K": 24.7}, "isochoric_specific_heat_at_298_K_J_per_g_K": 0.482, "mean_on_site_force_constant_N_per_m": {"Cd": 76, "Al": 262, "Cl": 95}, "rms_displacement_along_one_axis_at_298_K_Å": {"Cd": 0.201, "Al": 0.161, "Cl": 0.182}, "rms_displacement_along_one_axis_at_0_K_Å": {"Cd": 0.056, "Al": 0.059, "Cl": 0.068}, "rms_displacement_by_axis_at_298_K_Å": {"Cd": {"a": 0.221, "b": 0.216, "c": 0.165}, "Al": {"a": 0.156, "b": 0.156, "c": 0.167}, "Cl": {"a": 0.182, "b": 0.182, "c": 0.179}}}, "ground_state": {"method": "r²SCAN+rVV10", "program": "dft", "energy_above_hull_meV_per_atom": 12, "magnetic_order": "none"}, "notes_on_the_results": {"notes": ["For the interpolation, each force constant, apart from the dipoles' part, which is summed by Ewald's method, is shared among its pair's periodic images, with weights that fall as the seventh power of their distance, and the shares are then adjusted to meet Born and Huang's conditions of rotational invariance and zero stress. That leaves the modes at the superlattice's own wavevectors as they were calculated.", "Calculated apart, the lowest mode is 11 cm⁻¹ at q = (1/6, 0, 0), where the interpolation gives 11.", "The zone's boundary is listed only where a wave doubles the cell. The softest mode there has 66% of its kinetic energy on Cd and 28% on Cl, and moves the atoms mostly along a. Cd moves furthest.", "The displacements are rough, since they rest on long waves that slide layers, chains or molecules past one another.", "The dispersion's lines are in the reciprocal axes of the conventional cell, and run from Γ up to the wave that doubles the primitive cell. A point with * is interpolated, which is least sure for the lowest branches, and can make a real mode imaginary, or an imaginary one real. At ζ = 0 the longitudinal modes have their shift for that direction."]}, "run_times": {"this_property": ["r²SCAN+rVV10 single point, 182 runs: from 7 s (12 atoms, 96 k-points) to 80 s (72 atoms, 15 k-points) on 16 vCPUs (AMD EPYC), summing to 67 min.", "r²SCAN DFPT permittivity and Born charges with their ground state (12 atoms, 32 k-points, further k-points of its own for the field's response): 12 s on 16 vCPUs (AMD EPYC).", "phonopy, phonon spectrum and thermal properties from given force constants (12 atoms): 6 s on 4 vCPUs (AMD EPYC).", "phonopy, phonon spectrum and thermal properties from given force constants (12 atoms): 18 s on 1 vCPU (Intel Xeon).", "phonopy, phonon density of states from given force constants (12 atoms): 6 s on 1 vCPU (Intel Xeon).", "phonopy, phonon dispersion from given force constants (12 atoms): 1 s on 1 vCPU (Intel Xeon).", "Together these used 18 vCPU-hours."]}}